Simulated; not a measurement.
{"formula": "Li2PbP2O7", "space_group": "R32", "property": "refractive index and optical absorption", "method": {"name": "r²SCAN with spin–orbit coupling, by independent particles, with the shift that would give HSE06's gap without the coupling, and without excitons, local fields or phonons", "program": "dft", "known_error": "In our tests it missed 15 measured gaps of compounds of Tl, Pb or Bi by 0.4 eV on average, mostly too low, and eight refractive indices were 4% too high."}, "notes": ["Each transition is smeared by 0.1 eV, which limits how well an onset is placed.", "The remaining notes are on the crystal's structure and ground state.", "The gap in r²SCAN is typically 20 to 30% too narrow, by our tests.", "With spin–orbit coupling a gap in r²SCAN is usually too narrow, so it needn't be nearer the real one than the gap without."], "values": {"refractive_index_at_long_wavelengths": 1.66, "electronic_permittivity": 2.74, "refractive_index_at_589_nm": 1.68, "birefringence_at_long_wavelengths": 0.003, "birefringence_at_589_nm": 0.004, "abbe_number": 38, "onset_of_direct_absorption_at_1_per_μm_eV": 5.38, "onset_above_band_gap_eV": 0.1, "onset_of_direct_absorption_at_10_per_μm_eV": 5.45, "direct_absorption_at_589_nm_per_μm": 0, "efficiency_of_an_ideal_solar_cell_0.5_μm_thick_by_direct_absorption_percent": 0.0}, "structure": {"cell": {"a": 5.27, "c": 21.622}, "sites": [["Li", "6c", 0, 0, 0.245], ["Pb", "3a", 0, 0, 0], ["P", "6c", 0, 0, 0.4265], ["O", "3b", 0, 0, 0.5], ["O", "18f", 0.029, 0.2905, 0.4068]], "relaxed_in": "r²SCAN", "starting_structure": "a calculated one from the Alexandria database"}, "ground_state": {"method": "r²SCAN", "program": "dft", "energy_above_hull_meV_per_atom": 60, "magnetic_order": "none"}, "notes_on_the_results": {"notes": ["Every transition is moved up by 0.89 eV, which without the coupling would make the least direct gap 5.99 eV, as in HSE06. The coupling narrows r²SCAN's least direct gap by 0.61 eV, to 4.49 eV, which the shift makes 5.38 eV. It narrows r²SCAN's band gap by 0.65 eV, and the same change turns the 5.92 eV in HSE06 into 5.28 eV.", "All polarisations reach 1 per μm together, at 5.38 eV.", "Up to 12 eV, the mean ε₂, smoothed by 0.1 eV, has 6 peaks, of which the lowest in energy and the most prominent are 2.1 at 5.7 eV, 2.2 at 7.2 eV, 3.0 at 7.8 eV and 2.1 at 9.0 eV.", "Without the coupling, by the same functional and shift, absorption would reach 1 per μm at 6.03 eV, which is 0.11 eV above its band gap of 5.92 eV; the spread between polarisations would be 0.16 eV; the index at 589 nm would be 1.66; the Abbe number would be 44.4; a film's efficiency would be 0.0%."]}, "run_times": {"this_property": ["r²SCAN single point, 2 runs (12 atoms): 12 s (108 k-points) and 16 s (245 k-points) on 4 vCPUs (Intel Xeon).", "HSE06 single point with band energies (12 atoms, 36 k-points, bands at 3 k-points): 18 s on 16 vCPUs (Intel Xeon).", "r²SCAN+SOC single point with band energies (12 atoms, 108 k-points, with a search for the band edges over many further k-points): 14 s on 16 vCPUs (Intel Xeon).", "r²SCAN+SOC single point with independent-particle optics (12 atoms, 108 k-points, 13,500-point k-mesh for the optics, 148 bands): 20 min on 16 vCPUs (Intel Xeon).", "r²SCAN single point with independent-particle optics (12 atoms, 108 k-points, 13,500-point k-mesh for the optics, 74 bands): 2.7 min on 16 vCPUs (Intel Xeon).", "r²SCAN single point with independent-particle optics (12 atoms, 108 k-points, 74 bands, k·p interpolation between the k-points): 43 s on 4 vCPUs (Intel Xeon).", "Together these used 6.4 vCPU-hours."]}}